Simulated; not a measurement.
{"film": "amorphous TiSi₂O₆", "gas": "N₂", "method": "Plane-wave PAW DFT in VASP 6.6.1, at Γ, in fixed periodic cells with one neutral molecule or atom of the gas. The learned potential PET-MAD-S 1.6, with D3, proposed the sites and paths, and chose the optimiser's steps. Any structure here was then relaxed on r²SCAN+rVV10's own forces, with a cutoff of 400 eV and VASP's standard PAW datasets for most non-metals. Those settings also gave the vibrations, and leave multiple bonds such as N₂'s about 1% too long. Energies are single points at those structures, with more accurate datasets and a cutoff of 600 eV, in r²SCAN+rVV10, rev-vdW-DF2, PBE0-D3(BJ) and r²SCAN. The last lacks long-range dispersion, and any of them may prefer another site or path than the first's. Spin is assumed to be absent. Energies have no zero-point or thermal term, unless they say so.", "cells": "The film is modelled by 5 periodic cells, with no surface, which were chosen from 8 for a low energy and a wide gap. They were quenched from the melt, with springs to keep hot anions from pairing: 3 by the learned potential NEP89, under 1 GPa, at a median of about 10 K/ps and 2 by the learned potential PET-MAD-S 1.6 at a median of about 300 K/ps. The learned potential PET-MAD-S 1.6 then annealed each briefly and kept whichever of 210 or more local disturbances lowered it, and r²SCAN+rVV10 relaxed it to zero stress. This case tried 5 of them, with their atoms relaxed again in VASP.", "check_against_measurements": "This case has no verdict of its own. r²SCAN+rVV10's medians, with zero-point energy, were compared with measurements by marks that were set beforehand. Plain, melt-quenched amorphous SiO₂ passes, against silica glass. For He, Ne, H₂, O₂, Ar and N₂ the barriers to diffusion are off by 0.11 eV (14%) on average, and the permeabilities, at 200 to 1,000 °C, by a factor of 5. With Kr too, the permeabilities' activation energies are off by 0.16 eV (19%). Ar's barriers are too high, and O₂'s and N₂'s too low. SiO₂ of ordinary density that was built by bond switching is too open: its permeabilities are about 30 times too high, and their activation energies just miss their mark of 25%. A looser set of four barriers to diffusion, whose real films may differ from these cells, is off by 44%, and misses its mark of 35%. He's in amorphous ZrSiO₄ is within 1%, and water's is too low by under 10% in SiO₂ and by about a quarter in porous SiCOH, but H₂'s in hydrogenated carbon is six times too high. Against membranes that probably have pores or defects, with no mark, the activation energies of He and H₂ in SiC:H are six to eight times too high, and in the most methylated SiCOH, He's is about 20% too high and CO₂'s a third of the measured one. So a deposited film may pass a gas far more easily than these cells do.", "known_errors": "These are of the barrier to permeation in r²SCAN+rVV10, with percentages of the values' mean size. A case's cells scatter by 0.42 eV (37%) on average, as a standard deviation, so a median of five is itself rough. In cells of 22 films, nearly all of light elements, eight k-points or single points in a second code (our DFT code) each moved it by under 0.01 eV (under 1%) on average. Relaxing at the final settings moved it by 0.02 eV (1%), mostly through one cell that fell by a fifth. In the learned potential, eight copies of the cell with one molecule lowered it by 0.04 eV (3%) on average, and by up to 0.12 eV, in the 20 that converged. A harder search from another seed gave the same value, to 0.03 eV, in 24 of 28 cells, a lower one in two, a higher one in one, and no path in one. ", "film_alone": {"atoms_in_a_cell": {"O": 72, "Si": 24, "Ti": 12}, "density_g_per_cm3": 2.49, "median_gap_at_Γ_eV": {"r²SCAN+rVV10": 3.71, "rev-vdW-DF2": 3.31, "PBE0-D3(BJ)": 5.78, "r²SCAN": 3.71}}, "definitions": "A cell's path is the lowest that was found on which the gas can go on without end, in any one direction, through the periodic film. A window is a narrow place between two voids, and a top is a maximum of the energy along a path. The barrier to permeation is the highest top's energy minus the free gas's, and is negative where the whole path lies below that. The barrier to diffusion is that top's energy minus the cell's lowest site's, for a gas that has come to equilibrium among the sites. The gas has to stay whole, with no new covalent bond, though it may bind to a metal's ion, and H₂O, NH₃, HF and H₂ to any cation. Nothing here includes pinholes, cracks, grain boundaries, pores wider than a cell or transport after a reaction, any of which can carry far more in a real film. The potential searched the windows, dropping any hop in which the gas reacts, and it alone shows that a path joins up. DFT converged those of its tops that could be the highest, and their rivals, and then relaxed to both sides of the highest. A ring is a loop of the film's bonds at that top. The gas is followed in straight lines from the top to the minima on both sides, and may cross the smallest ring well before or after the top, which counts only if that ring is still whole. A larger ring is also named if one was found around the gas at the top. A top's lowest vibration is taken for the one along the path, and is left out. The gas's vibrations are harmonic, with the film held. One whose force constant is negative or under 0.05 eV/Å² is listed as soft, and is raised to that wherever it's used. The film's strain energy is that of its atoms as they stand, with the gas taken away, minus the relaxed film's. Two of the film's atoms count as bonded up to 0.33 Å beyond their covalent radii's sum, but not a metal to a metal, Si or Ge, nor two cations that only share an edge. A bond is listed as broken or made only if their distance also changes by more than 0.5 Å.", "cells_with_a_value": 5, "median_barrier_to_permeation_eV": {"r²SCAN+rVV10": 1.03, "rev-vdW-DF2": 1.19, "PBE0-D3(BJ)": 1.17, "r²SCAN": 1.33}, "methods_with_dispersion_agree_on_that": {"on_the_sign": true, "spread_eV": 0.16, "as_a_percent_of_r²SCAN+rVV10's": 16}, "median_barrier_to_diffusion_eV": {"r²SCAN+rVV10": 1.35, "rev-vdW-DF2": 1.46, "PBE0-D3(BJ)": 1.42, "r²SCAN": 1.39}, "r²SCAN+rVV10's_medians_with_the_gas's_zero-point_energy_eV": {"permeation": 1.09, "diffusion": 1.37}, "rough_permeability": {"about": "By transition-state theory at each cell's highest top alone: (kT/h) × (q_top/q_gas) × exp(−E/kT) × L²/(3V) ÷ RT. E is the barrier to permeation with no zero-point energy, L the path's repeat and V the cell's volume. q_top is the partition function of the gas's vibrations there, less the lowest, and q_gas the free ideal gas's in a unit volume, both from the bottoms of their wells. Every method takes r²SCAN+rVV10's vibrations. For a dilute gas, the flux through a film is this times the difference in pressure, divided by the thickness. It leaves out other paths and tops, tunnelling, the film's own motion and any change in the film on heating. It's therefore uncertain by a power of ten at best, and by many where the barrier is high, the film is cold or the cells differ.", "median_log10_of_mol_per_m_s_Pa": {"25 °C": {"r²SCAN+rVV10": -33.8, "rev-vdW-DF2": -36.5, "PBE0-D3(BJ)": -35.9, "r²SCAN": -38.8}, "200 °C": {"r²SCAN+rVV10": -27.0, "rev-vdW-DF2": -28.6, "PBE0-D3(BJ)": -28.2, "r²SCAN": -30.1}, "400 °C": {"r²SCAN+rVV10": -23.5, "rev-vdW-DF2": -24.6, "PBE0-D3(BJ)": -24.3, "r²SCAN": -25.7}, "900 °C": {"r²SCAN+rVV10": -19.8, "rev-vdW-DF2": -20.4, "PBE0-D3(BJ)": -20.3, "r²SCAN": -21.1}}, "r²SCAN+rVV10's_in_each_cell": {"25 °C": [-33.8, -31.8, -35.9, -35.4, -32.7], "200 °C": [-27.0, -25.6, -28.2, -28.0, -26.3], "400 °C": [-23.5, -22.5, -24.2, -24.2, -23.0], "900 °C": [-19.8, -19.2, -20.1, -20.2, -19.5]}}, "by_cell": {"cell 1": {"search": "The potential tried 74 windows and relaxed 39 hops among 32 sites, in 33,262 force calls. The path repeats after 11.4 Å. DFT was run at 1 of its 6 tops, and at 1 of rival paths.", "highest_top": {"energy_above_the_free_gas_eV": {"r²SCAN+rVV10": 1.03, "rev-vdW-DF2": 1.15, "PBE0-D3(BJ)": 1.14, "r²SCAN": 1.33}, "r²SCAN+rVV10": {"it_is": "a converged saddle", "zero-point_energy_above_the_free_gas's_eV": 0.06, "gas's_wavenumbers_per_cm": [170, 220, 280, 320, 2470], "gas's_bonds_Å": [1.113], "nearest_contacts_Å": "N···O 2.52, N···O 2.60, N···O 2.64, N···O 2.69, N···O 2.78, N···O 2.82", "gas's_Bader_charge": -0.04, "from_its_centre_to_the_untouched_film's_nearest_atom_Å": 1.89, "film's_largest_move_Å": "O 0.77", "film's_strain_energy_eV": 0.42, "film's_bonds_changed": "none", "gas's_atoms_from_its_centre_Å": "N 0.27 0.15 -0.47; N -0.27 -0.15 0.47", "film's_atoms_within_4_Å_of_that_centre": "O -1.82 1.86 -0.09; O 1.53 -2.08 0.49; O 2.65 0.23 0.36; O -0.83 -2.28 -1.26; O 0.46 2.58 1.14; Si -2.41 0.97 -1.30; O -2.80 -0.51 -0.78; O -1.34 0.80 -2.53; O 1.72 0.20 2.45; Si 2.35 -1.12 1.55; Ti 2.07 1.91 1.58; Si -2.39 -2.06 -0.77; Si -0.99 3.07 0.56; Ti 0.57 -3.20 -0.54; O -2.49 -2.64 0.75; O 1.62 2.81 -1.94"}}, "barrier_to_diffusion_eV": {"r²SCAN+rVV10": 1.32, "rev-vdW-DF2": 1.38, "PBE0-D3(BJ)": 1.42, "r²SCAN": 1.37}, "the_step_across_that_top_in_r²SCAN+rVV10": {"gas's_move_Å": 5.9, "film's_largest_move_Å": 0.5, "smallest_ring_found_that_the_gas_passes_through": "Ti₂Si₄O₆", "top_above_the_minima_on_its_two_sides,_at_the_relaxations'_settings_eV": [1.28, 0.3]}}, "cell 2": {"search": "The potential tried 72 windows and relaxed 33 hops among 24 sites, in 28,991 force calls. The path repeats after 11.8 Å. DFT was run at 2 of its 4 tops, and at 1 of rival paths.", "highest_top": {"energy_above_the_free_gas_eV": {"r²SCAN+rVV10": 0.93, "rev-vdW-DF2": 0.98, "PBE0-D3(BJ)": 1.17, "r²SCAN": 1.21}, "r²SCAN+rVV10": {"it_is": "a converged saddle", "zero-point_energy_above_the_free_gas's_eV": 0.05, "gas's_wavenumbers_per_cm": [140, 210, 250, 280, 2470], "gas's_bonds_Å": [1.114], "nearest_contacts_Å": "N···O 2.55, N···O 2.67, N···O 2.70, N···O 2.71, N···Ti 2.75, N···O 2.81", "gas's_Bader_charge": -0.04, "from_its_centre_to_the_untouched_film's_nearest_atom_Å": 2.24, "film's_largest_move_Å": "O 0.73", "film's_strain_energy_eV": 0.37, "film's_bonds_changed": {"made": {"Ti–O": 1}}, "gas's_atoms_from_its_centre_Å": "N 0.13 0.31 -0.44; N -0.13 -0.31 0.44", "film's_atoms_within_4_Å_of_that_centre": "O 0.62 1.54 2.03; O -2.43 -0.38 -0.97; O 2.60 0.37 0.56; O 1.91 -1.85 -0.75; O -0.58 -2.50 -1.09; Ti -2.34 1.48 -0.77; Si -1.68 -1.57 -1.84; O -1.12 2.77 0.13; Si 2.84 -1.23 0.41; Si 2.22 1.34 1.80; O -0.94 -0.74 -3.03; Ti -1.10 2.10 2.24; O -2.74 1.39 1.37; Si 0.94 -3.06 -1.24; O -1.58 1.84 -2.46; O 2.53 -1.87 1.90"}}, "barrier_to_diffusion_eV": {"r²SCAN+rVV10": 1.23, "rev-vdW-DF2": 1.23, "PBE0-D3(BJ)": 1.46, "r²SCAN": 1.29}, "the_step_across_that_top_in_r²SCAN+rVV10": {"gas's_move_Å": 7.2, "film's_largest_move_Å": 0.1, "smallest_ring_found_that_the_gas_passes_through": "Ti₂Si₄O₆", "top_above_the_minima_on_its_two_sides,_at_the_relaxations'_settings_eV": [1.18, 1.2]}}, "cell 3": {"search": "The potential tried 72 windows and relaxed 39 hops among 35 sites, in 35,193 force calls. The path repeats after 16.3 Å. DFT was run at 3 of its 7 tops, and at 1 of rival paths.", "highest_top": {"energy_above_the_free_gas_eV": {"r²SCAN+rVV10": 1.18, "rev-vdW-DF2": 1.36, "PBE0-D3(BJ)": 1.24, "r²SCAN": 1.47}, "r²SCAN+rVV10": {"it_is": "a converged saddle", "zero-point_energy_above_the_free_gas's_eV": 0.06, "gas's_wavenumbers_per_cm": [170, 220, 250, 300, 2480], "gas's_bonds_Å": [1.112], "nearest_contacts_Å": "N···O 2.49, N···O 2.54, N···O 2.68, N···O 2.69, N···O 2.73, N···Si 2.83", "gas's_Bader_charge": -0.02, "from_its_centre_to_the_untouched_film's_nearest_atom_Å": 2.21, "film's_largest_move_Å": "O 0.35", "film's_strain_energy_eV": 0.48, "film's_bonds_changed": "none", "gas's_atoms_from_its_centre_Å": "N 0.01 0.22 0.51; N -0.01 -0.22 -0.51", "film's_atoms_within_4_Å_of_that_centre": "O 2.41 0.34 -0.70; O -2.48 0.35 -0.38; O 1.10 -2.13 1.16; O 0.71 2.44 -0.93; O -1.67 -1.68 1.39; Si 2.11 1.89 -0.38; Si -0.45 -2.68 1.01; Ti -2.88 -0.30 1.28; O 2.06 2.08 1.22; O -0.60 -3.16 -0.54; O -1.47 1.94 -2.33; Si -2.73 1.58 -1.37; O -2.29 1.04 2.38; Si -0.02 2.66 -2.35; O -1.13 -1.88 -2.84; O 2.55 -2.07 -1.90; Ti 3.62 -0.88 -1.03"}}, "barrier_to_diffusion_eV": {"r²SCAN+rVV10": 1.4, "rev-vdW-DF2": 1.46, "PBE0-D3(BJ)": 1.35, "r²SCAN": 1.4}, "the_step_across_that_top_in_r²SCAN+rVV10": {"gas's_move_Å": 6.2, "film's_largest_move_Å": 0.7, "smallest_ring_found_that_the_gas_passes_through": "Ti₃Si₄O₇", "top_above_the_minima_on_its_two_sides,_at_the_relaxations'_settings_eV": [0.82, 0.95]}}, "cell 4": {"search": "The potential tried 73 windows and relaxed 37 hops among 24 sites, in 29,610 force calls. The path repeats after 11.8 Å. DFT was run at 1 of its 4 tops, and at 4 of rival paths.", "highest_top": {"energy_above_the_free_gas_eV": {"r²SCAN+rVV10": 1.13, "rev-vdW-DF2": 1.3, "PBE0-D3(BJ)": 1.25, "r²SCAN": 1.42}, "r²SCAN+rVV10": {"it_is": "a converged saddle", "zero-point_energy_above_the_free_gas's_eV": 0.06, "gas's_wavenumbers_per_cm": [200, 210, 260, 280, 2480], "gas's_bonds_Å": [1.112], "nearest_contacts_Å": "N···O 2.59, N···O 2.61, N···O 2.63, N···O 2.64, N···O 2.67, N···O 2.84", "gas's_Bader_charge": -0.04, "from_its_centre_to_the_untouched_film's_nearest_atom_Å": 2.08, "film's_largest_move_Å": "O 0.52", "film's_strain_energy_eV": 0.49, "film's_bonds_changed": "none", "gas's_atoms_from_its_centre_Å": "N -0.26 0.35 -0.34; N 0.26 -0.35 0.34", "film's_atoms_within_4_Å_of_that_centre": "O 0.24 -1.84 -1.78; O -2.26 -0.24 1.27; O 2.49 0.00 -1.03; O -0.27 1.22 2.43; O 1.26 2.44 0.05; O -2.29 -1.48 -1.12; Si -1.46 0.16 2.61; Ti 1.72 -0.91 -2.36; Ti 0.30 2.71 1.54; Si -3.14 -0.84 0.07; Si -1.29 -1.99 -2.27; Ti 2.85 1.77 -0.46; O 0.80 0.25 -3.43; O 3.18 0.99 1.41; O -0.90 -1.22 3.28; O 1.86 -0.59 3.24; O -1.25 3.46 1.01; O -1.42 -3.29 1.63; Si 3.18 -0.33 2.34"}}, "barrier_to_diffusion_eV": {"r²SCAN+rVV10": 1.43, "rev-vdW-DF2": 1.58, "PBE0-D3(BJ)": 1.56, "r²SCAN": 1.49}, "the_step_across_that_top_in_r²SCAN+rVV10": {"gas's_move_Å": 6.5, "film's_largest_move_Å": 0.2, "smallest_ring_found_that_the_gas_passes_through": "Ti₃Si₃O₆", "top_above_the_minima_on_its_two_sides,_at_the_relaxations'_settings_eV": [1.42, 1.11]}}, "cell 5": {"search": "The potential tried 71 windows and relaxed 15 hops among 26 sites, in 17,242 force calls. The path repeats after 11.8 Å. DFT was run at 1 of its 3 tops, and at 0 of rival paths.", "highest_top": {"energy_above_the_free_gas_eV": {"r²SCAN+rVV10": 0.97, "rev-vdW-DF2": 1.19, "PBE0-D3(BJ)": 1.09, "r²SCAN": 1.26}, "r²SCAN+rVV10": {"it_is": "a converged saddle", "zero-point_energy_above_the_free_gas's_eV": 0.06, "gas's_wavenumbers_per_cm": [180, 220, 230, 280, 2490], "gas's_bonds_Å": [1.111], "nearest_contacts_Å": "N···O 2.64, N···O 2.65, N···O 2.72, N···O 2.75, N···O 2.75, N···O 2.76", "gas's_Bader_charge": -0.03, "from_its_centre_to_the_untouched_film's_nearest_atom_Å": 1.7, "film's_largest_move_Å": "O 1.03", "film's_strain_energy_eV": 0.4, "film's_bonds_changed": "none", "gas's_atoms_from_its_centre_Å": "N -0.51 0.23 0.00; N 0.51 -0.23 0.00", "film's_atoms_within_4_Å_of_that_centre": "O -0.87 -2.02 -1.40; O 1.07 2.42 -0.31; O 0.62 1.38 2.23; O -0.94 -0.70 2.43; O -0.03 1.36 -2.45; O 0.02 -2.77 0.97; Si 1.37 1.90 -1.82; Si 1.30 2.49 1.29; Si 0.09 -3.05 -0.60; O 2.47 0.73 -1.86; Si -0.54 0.69 3.12; Si -2.47 -1.78 -1.27; O -2.91 -0.21 -1.58; Si -0.64 -2.30 2.37; O 1.64 -2.92 -1.04; O -3.08 -2.39 0.07"}}, "barrier_to_diffusion_eV": {"r²SCAN+rVV10": 1.35, "rev-vdW-DF2": 1.55, "PBE0-D3(BJ)": 1.31, "r²SCAN": 1.39}, "the_step_across_that_top_in_r²SCAN+rVV10": {"gas's_move_Å": 6.3, "film's_largest_move_Å": 0.7, "smallest_ring_found_that_the_gas_passes_through": "Si₇O₇", "larger_ring_found_around_the_gas_at_the_top": "TiSi₇O₈", "top_above_the_minima_on_its_two_sides,_at_the_relaxations'_settings_eV": [1.27, 1.08]}}}, "run_times": ["r²SCAN+rVV10 relaxation and vibrations of the free gas, in VASP (2 atoms): 443 s on 16 vCPUs (Intel Xeon).", "single points in r²SCAN+rVV10, then rev-vdW-DF2, then r²SCAN, then PBE0-D3(BJ), in VASP, 16 runs (2 to 110 atoms): 156 to 4,893 s each on 16 vCPUs (AMD EPYC, Intel Xeon).", "r²SCAN+rVV10 relaxation of the film alone, in VASP, 11 runs (108 atoms): 319 to 1,005 s each on 16 vCPUs (AMD EPYC, Intel Xeon).", "the search for sites and paths with the learned potential PET-MAD-S 1.6, 5 runs (110 atoms): 2,445 to 5,835 s each on 16 vCPUs (AMD EPYC).", "r²SCAN+rVV10 relaxation of the gas at a site, in VASP, 15 runs (110 atoms): 306 to 1,327 s each on 16 vCPUs (AMD EPYC, Intel Xeon).", "r²SCAN+rVV10 search for the saddle at a top, in VASP, 15 runs (110 atoms): 697 to 1,939 s each on 16 vCPUs (AMD EPYC, Intel Xeon).", "r²SCAN+rVV10 relaxations from both sides of the highest top, in VASP, 5 runs (110 atoms): 3,234 to 4,698 s each on 16 vCPUs (AMD EPYC, Intel Xeon).", "single points in r²SCAN+rVV10, in VASP, 10 runs (108 atoms): 367 to 685 s each on 16 vCPUs (AMD EPYC, Intel Xeon).", "r²SCAN+rVV10 vibrations of the gas in the held film, in VASP, 10 runs (110 atoms): 935 to 2,082 s each on 16 vCPUs (AMD EPYC, Intel Xeon)."]}